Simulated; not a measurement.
{"material": "amorphous SiO₂/largely crystalline HfO₂ with an oxide layer of 75% Pr and 25% P", "family": "dipole layers between amorphous silica and largely crystalline hafnia", "design": {"dopant": "Pr", "codopant": "P", "share": 25}, "added_cations_1e14_per_cm2": {"P": 1.81, "Pr": 5.44}, "method": "Learned potentials made this structure. NEP89 quenched the two films, and PET-MAD relaxed them, and then, with every mass set to 25 u, melted the middle of the stack at 5000 K, held it at 3200 K for 4.5 ps, cooled it to 1400 K in 9 ps and then to 100 K, and relaxed it. r²SCAN in our DFT code at 500 eV (PAW, Γ point, dipole correction) then relaxed it for up to 12 steps, towards 0.12 eV/Å. Atoms tagged 0 stayed where the potentials put them, and those tagged 2 moved as one body. The undoped stacks' and crystalline oxides' values were calculated beforehand in our DFT code, with the same PAW files. A threshold shift is the vacuum step of a blank, which is the same stack with a layer of HfO₂, less this stack's. The learned potential is poor for open 4f shells, so it melted La in place of Pr, and only the DFT relaxation tells the two apart. There Pr is trivalent, with its 4f electrons held in the core, so their levels are left out of the gap. In trials with P alone, no chain of bonds joined the silica to the hafnia in 3 of 16 cells. The shift of such a cell is that of two separate faces with the oxide between them, and not of a bonded gate stack.", "check_against_measurements": "This method missed its check: for six elements, differences between mean shifts were 0.32 V off, where 0.25 was allowed and predicting no change gives 0.44. That supports a large change's direction, and not its size. The other quantities are unchecked. No measured shift was compared for P. No measured shift was compared for Pr.", "limits": "There is no silicon channel, gate metal or fixed charge, and the layer was put at the interface by hand. The potentials have no explicit long-range electrostatics. PET-MAD's energies favour large dipoles more than r²SCAN's do, so it probably exaggerates differences between layers. The slab's free faces can set its gap. The melt's height is fixed by an assumed volume for each oxide, which the added thickness mostly repeats.", "note": "This is one small glass. Its step scatters from glass to glass by 0.6 to 1.2 V, depending on the layer, so only the mean of many is a prediction. A state's shares are as our DFT code divides it among the atoms, and another division would give other shares.", "caution": "Some of these results are doubtful; see the notes after them.", "zero_of_the_shifts": "The blank only adds HfO₂ to HfO₂, which should shift nothing, yet its vacuum step lies 0.26 ± 0.05 V from that of the stack with no layer, for an unknown cause. So the zero of these shifts is unsure by about that much, and those from the blank were mostly more negative than the measured ones.", "threshold_shift_of_all_cells_V": {"mean": -0.484, "standard_error": 0.085, "cells": 127, "mean_from_the_stack_with_no_layer": -0.223}, "r2SCAN": {"vacuum_step_hafnia_less_silica_eV": -0.089, "slab_gap_eV": 3.743, "highest_filled_state_shares": {"O": 0.95, "Si": 0.0, "Hf": 0.04, "Pr": 0.01, "P": 0.0}, "lowest_empty_state_shares": {"O": 0.68, "Si": 0.25, "Hf": 0.01, "Pr": 0.06, "P": 0.0}, "threshold_shift_V": -1.328, "largest_force_left_eV_per_angstrom": 0.1, "dopants": {"P": {"effective_coordination_number": 3.93, "oxygen_bond_angstrom": 1.539, "share_of_its_oxygens_on_Si": 0.12, "share_of_its_oxygens_on_Hf": 0.38}, "Pr": {"effective_coordination_number": 5.25, "oxygen_bond_angstrom": 2.401, "share_of_its_oxygens_on_Si": 0.42, "share_of_its_oxygens_on_Hf": 0.5}}, "Si_O_Si_bridges": 44, "oxygens_on_one_Si": 8, "O_O_bonds": 0}, "structure_from_the_learned_potentials": {"cell_angstrom": [10.5, 10.5, 30.0], "elements": "O O O O O O Si O O O O O Si Si O O Si O O Si O O Si Si O O O Si O Si Si O O O O O Si O O O Si O O Si Si Si O Si Si Si Si Si O O Si Si O O O O O Si O O Si O O O O O O O Hf O Hf Hf O Hf Hf Hf O Hf O O O O O O O Hf Hf O Hf Hf O O O O Hf O O O Hf O O O O Hf O O O O O Hf O O O Hf Hf Hf O Hf O O O Hf Hf O O O O O O O O O O Hf Hf O O O Hf O Pr Pr O O O O O O O Pr P O O Pr O Pr O O P O O Pr", "tags": "1101110100001111010000111111010101100110101000101111100111111001100000012111212122221221212121112122112121121112211121111222212211221222212111221111111111111111111111", "positions_angstrom": [[8.79, 4.689, 10.776], [9.907, 0.296, 13.236], [5.738, 10.232, 6.475], [4.816, 9.33, 12.496], [0.521, 10.442, 15.588], [4.831, 1.604, 10.522], [6.43, 6.566, 7.704], [2.138, 4.763, 13.157], [1.25, 0.537, 7.588], [0.655, 1.933, 5.468], [3.642, 8.702, 6.913], [6.142, 5.999, 9.225], [3.654, 4.92, 12.589], [5.046, 6.692, 10.236], [10.057, 1.33, 9.284], [5.727, 2.024, 13.124], [0.728, 7.141, 8.104], [2.272, 1.914, 9.608], [9.621, 7.134, 5.558], [8.644, 1.46, 8.443], [10.139, 5.967, 7.862], [3.02, 0.403, 5.795], [6.284, 8.668, 12.295], [9.184, 9.539, 12.549], [0.596, 4.692, 15.317], [9.272, 8.318, 13.667], [0.118, 6.496, 11.821], [0.933, 3.943, 13.968], [0.461, 9.756, 5.363], [8.134, 7.194, 14.081], [0.999, 1.764, 8.625], [6.047, 7.686, 11.045], [2.16, 6.698, 7.452], [1.056, 7.491, 9.654], [6.382, 3.686, 11.174], [4.944, 6.432, 6.989], [1.363, 0.512, 5.972], [7.797, 2.602, 9.237], [1.16, 4.24, 20.594], [7.773, 0.113, 8.216], [3.57, 0.934, 9.77], [8.379, 9.39, 6.046], [0.995, 2.294, 14.195], [7.14, 9.61, 7.103], [4.124, 10.233, 6.853], [3.674, 7.267, 7.624], [4.116, 5.896, 11.345], [10.28, 2.947, 6.453], [0.756, 7.852, 11.172], [9.524, 5.339, 12.062], [3.218, 9.595, 12.17], [7.922, 3.256, 10.707], [8.432, 2.272, 11.829], [0.056, 8.493, 7.509], [9.87, 8.713, 6.056], [5.258, 2.627, 11.704], [10.154, 9.035, 11.332], [2.123, 8.27, 12.058], [3.903, 3.432, 12.05], [6.676, 7.868, 13.669], [10.165, 4.127, 12.927], [9.252, 5.818, 6.506], [8.962, 2.128, 6.991], [7.611, 9.625, 12.071], [10.399, 1.082, 14.621], [9.746, 4.379, 5.862], [3.961, 7.389, 9.219], [6.796, 8.162, 7.767], [7.65, 5.815, 6.911], [4.055, 0.388, 8.346], [0.745, 3.134, 7.768], [3.06, 10.212, 10.701], [5.163, 6.698, 23.107], [3.15, 6.821, 15.357], [7.404, 1.501, 16.826], [6.977, 7.446, 20.311], [5.162, 2.814, 24.58], [6.967, 0.04, 20.371], [3.412, 4.11, 24.21], [10.304, 2.62, 20.452], [1.663, 2.814, 24.583], [6.914, 9.361, 24.208], [10.413, 0.331, 22.822], [6.912, 2.86, 22.626], [3.054, 5.867, 19.385], [5.165, 8.066, 24.578], [5.162, 0.006, 24.632], [7.381, 3.423, 16.057], [3.411, 2.859, 22.626], [10.278, 9.27, 17.431], [3.413, 9.36, 24.208], [8.513, 1.631, 20.952], [6.91, 4.11, 24.21], [10.342, 5.758, 20.129], [5.668, 9.065, 20.321], [8.893, 6.843, 21.036], [3.413, 0.332, 22.819], [10.016, 5.198, 18.265], [8.661, 6.696, 23.108], [10.416, 8.111, 22.622], [0.497, 2.19, 18.676], [1.434, 1.494, 21.059], [10.413, 9.358, 24.209], [3.107, 2.642, 19.234], [3.414, 5.583, 22.821], [4.069, 9.634, 16.247], [5.237, 2.145, 16.934], [1.662, 6.696, 23.106], [7.056, 5.464, 19.732], [8.533, 10.019, 16.952], [0.488, 7.705, 16.334], [8.663, 8.065, 24.579], [8.662, 0.007, 24.637], [7.132, 3.656, 20.583], [10.462, 7.715, 18.959], [5.062, 6.739, 21.04], [10.414, 2.858, 22.628], [1.84, 0.807, 19.264], [0.033, 8.814, 20.59], [5.071, 2.087, 18.919], [6.566, 0.453, 18.454], [5.164, 1.447, 23.108], [3.414, 8.109, 22.624], [1.662, 5.256, 24.634], [5.162, 5.256, 24.635], [3.202, 4.229, 20.487], [1.662, 1.446, 23.11], [8.664, 2.815, 24.583], [8.099, 6.932, 15.629], [5.123, 3.816, 20.198], [8.659, 5.256, 24.636], [6.911, 5.582, 22.821], [5.521, 1.404, 20.88], [6.916, 8.111, 22.623], [1.662, 8.065, 24.577], [6.915, 0.334, 22.82], [1.664, 0.006, 24.636], [3.39, 7.734, 20.362], [10.412, 4.11, 24.212], [9.093, 1.76, 15.269], [1.463, 6.988, 21.017], [7.21, 7.595, 18.328], [8.665, 1.448, 23.111], [10.41, 5.582, 22.822], [6.548, 8.696, 16.551], [7.795, 3.135, 13.86], [7.13, 2.893, 18.739], [2.764, 10.359, 13.495], [1.933, 9.761, 17.552], [3.838, 8.256, 18.328], [9.083, 4.219, 20.67], [8.448, 9.22, 20.547], [3.547, 4.465, 16.012], [4.419, 1.348, 15.009], [4.22, 5.688, 15.415], [4.603, 5.347, 13.87], [2.097, 9.407, 20.337], [1.502, 5.64, 17.134], [6.474, 0.466, 15.412], [1.651, 8.534, 14.685], [3.826, 0.299, 18.518], [5.478, 6.174, 16.094], [3.458, 9.562, 17.65], [10.483, 10.303, 19.187], [8.356, 5.886, 13.102], [7.673, 5.267, 17.483]]}, "structure_after_r2SCAN": {"cell_angstrom": [10.5, 10.5, 30.0], "elements": "O O O O O O Si O O O O O Si Si O O Si O O Si O O Si Si O O O Si O Si Si O O O O O Si O O O Si O O Si Si Si O Si Si Si Si Si O O Si Si O O O O O Si O O Si O O O O O O O Hf O Hf Hf O Hf Hf Hf O Hf O O O O O O O Hf Hf O Hf Hf O O O O Hf O O O Hf O O O O Hf O O O O O Hf O O O Hf Hf Hf O Hf O O O Hf Hf O O O O O O O O O O Hf Hf O O O Hf O Pr Pr O O O O O O O Pr P O O Pr O Pr O O P O O Pr", "tags": "1101110100001111010000111111010101100110101000101111100111111001100000012111212122221221212121112122112121121112211121111222212211221222212111221111111111111111111111", "positions_angstrom": [[8.618, 4.686, 10.722], [9.8, 0.246, 13.084], [5.738, 10.232, 6.475], [4.659, 9.284, 12.452], [0.217, 10.42, 15.484], [4.783, 1.462, 10.584], [6.43, 6.566, 7.704], [1.961, 4.657, 13.04], [1.25, 0.537, 7.588], [0.655, 1.933, 5.468], [3.642, 8.702, 6.913], [6.142, 5.999, 9.225], [3.483, 4.835, 12.503], [4.995, 6.625, 10.236], [10.055, 1.333, 9.276], [5.615, 2.112, 13.134], [0.728, 7.141, 8.104], [2.271, 1.903, 9.6], [9.621, 7.134, 5.558], [8.644, 1.46, 8.443], [10.139, 5.967, 7.862], [3.02, 0.403, 5.795], [6.141, 8.643, 12.295], [9.029, 9.494, 12.464], [0.362, 4.641, 15.195], [9.13, 8.286, 13.607], [-0.022, 6.449, 11.766], [0.741, 3.884, 13.872], [0.461, 9.756, 5.363], [7.99, 7.179, 14.067], [0.999, 1.764, 8.625], [5.957, 7.597, 11.094], [2.16, 6.698, 7.452], [1.031, 7.468, 9.651], [6.222, 3.67, 11.062], [4.944, 6.432, 6.989], [1.363, 0.512, 5.972], [7.756, 2.591, 9.191], [0.723, 4.084, 20.467], [7.773, 0.113, 8.216], [3.524, 0.87, 9.776], [8.379, 9.39, 6.046], [0.794, 2.242, 14.099], [7.14, 9.61, 7.103], [4.124, 10.233, 6.853], [3.674, 7.267, 7.624], [4.001, 5.82, 11.277], [10.28, 2.947, 6.453], [0.614, 7.809, 11.145], [9.359, 5.322, 12.005], [3.065, 9.546, 12.113], [7.783, 3.234, 10.672], [8.235, 2.244, 11.804], [0.056, 8.493, 7.509], [9.87, 8.713, 6.056], [5.155, 2.602, 11.674], [9.973, 8.954, 11.236], [1.949, 8.242, 12.058], [3.752, 3.358, 11.937], [6.531, 7.878, 13.686], [9.978, 4.08, 12.828], [9.252, 5.818, 6.506], [8.962, 2.128, 6.991], [7.453, 9.593, 12.018], [10.155, 1.06, 14.492], [9.746, 4.379, 5.862], [3.961, 7.389, 9.219], [6.796, 8.162, 7.767], [7.65, 5.815, 6.911], [4.055, 0.388, 8.346], [0.745, 3.134, 7.768], [2.937, 10.119, 10.62], [4.696, 6.556, 22.965], [2.926, 6.866, 15.095], [7.041, 1.381, 16.716], [6.523, 7.285, 20.18], [4.695, 2.672, 24.439], [6.506, -0.12, 20.231], [2.945, 3.968, 24.069], [9.852, 2.471, 20.308], [1.196, 2.673, 24.441], [6.447, 9.22, 24.066], [9.946, 0.19, 22.68], [6.445, 2.719, 22.484], [2.566, 5.726, 19.222], [4.698, 7.925, 24.436], [4.695, -0.135, 24.491], [7.046, 3.31, 15.989], [2.944, 2.718, 22.484], [9.906, 9.146, 17.316], [2.946, 9.219, 24.066], [8.045, 1.505, 20.816], [6.443, 3.969, 24.069], [9.92, 5.61, 19.986], [5.2, 8.916, 20.174], [8.464, 6.712, 20.882], [2.946, 0.191, 22.677], [9.647, 5.086, 18.104], [8.194, 6.555, 22.967], [9.949, 7.969, 22.48], [0.06, 2.031, 18.541], [0.975, 1.343, 20.928], [9.946, 9.216, 24.068], [2.673, 2.502, 19.097], [2.947, 5.441, 22.68], [3.688, 9.561, 16.133], [4.847, 2.034, 16.796], [1.195, 6.555, 22.964], [6.606, 5.318, 19.617], [8.184, 9.917, 16.795], [0.232, 7.64, 16.202], [8.196, 7.924, 24.438], [8.195, -0.134, 24.496], [6.69, 3.488, 20.457], [10.03, 7.59, 18.798], [4.587, 6.581, 20.899], [9.947, 2.716, 22.487], [1.427, 0.684, 19.144], [-0.434, 8.664, 20.455], [4.645, 1.962, 18.767], [6.167, 0.291, 18.292], [4.697, 1.306, 22.966], [2.947, 7.968, 22.482], [1.195, 5.114, 24.492], [4.695, 5.115, 24.493], [2.761, 4.088, 20.349], [1.196, 1.305, 22.968], [8.197, 2.674, 24.441], [7.908, 6.862, 15.602], [4.681, 3.686, 20.032], [8.192, 5.114, 24.495], [6.444, 5.441, 22.679], [5.094, 1.283, 20.727], [6.449, 7.969, 22.481], [1.195, 7.923, 24.435], [6.448, 0.193, 22.678], [1.197, -0.136, 24.494], [2.938, 7.608, 20.222], [9.945, 3.969, 24.07], [8.809, 1.719, 15.061], [1.0, 6.854, 20.877], [6.826, 7.477, 18.234], [8.198, 1.306, 22.97], [9.943, 5.441, 22.681], [6.184, 8.6, 16.424], [7.632, 3.277, 13.831], [6.717, 2.743, 18.607], [2.598, 10.375, 13.388], [1.552, 9.691, 17.422], [3.384, 8.112, 18.158], [8.638, 4.083, 20.474], [8.008, 9.101, 20.433], [3.244, 4.581, 15.998], [4.172, 1.236, 14.823], [3.952, 5.724, 15.307], [4.399, 5.242, 13.811], [1.666, 9.264, 20.195], [1.178, 5.68, 17.028], [6.148, 0.302, 15.306], [1.419, 8.596, 14.608], [3.454, 0.15, 18.441], [5.218, 6.223, 15.974], [3.068, 9.461, 17.534], [10.061, 10.162, 19.062], [8.201, 5.875, 13.064], [7.317, 5.18, 17.42]]}, "notes_on_the_results": {"known_limit": "Where our DFT code holds a lanthanide's 4f shell in the core, it uses pslibrary's PAW files with an added f projector. That projector was set by agreement with VASP, so a repeat in VASP isn't wholly independent. "}, "run_times": ["melt and quench of 2 cells with the learned potential PET-MAD, 64 runs (166 atoms): 2,110 to 5,185 s each on 4 vCPUs (AMD EPYC, Intel Xeon).", "r²SCAN relaxation in our DFT code, 127 runs (166 atoms): 153 to 1,042 s each on 16 vCPUs (AMD EPYC, Intel Xeon).", "HSE06 single point in our DFT code, 4 runs (166 atoms): 473 to 722 s each on 16 vCPUs (AMD EPYC)."]}